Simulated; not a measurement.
{"formula": "C4H20N4O6P2Zn", "space_group": "P2_1/c", "property": "relaxed structure and formation energy", "method": {"name": "r²SCAN+rVV10", "program": "dft", "known_error": "On molecular and organic crystals with hydrogen in our tests, none with a Hubbard U, it put 14 formation energies 0.1 eV per atom below their measured enthalpies, and made volumes 5% too small, on average. Its competing phases and elements may have used one too. Put on one zero, their energies agreed within 0.13 meV per atom in nine of ten, but about one magnetic run in fifty ended in another state."}, "notes": ["The hull is built from a list of measured and predicted phases of these elements, in the same method. Most of those were relaxed by a learned potential and then loosely by DFT, which in a few left the potential's cell as it was.", "The formation energy leaves out zero-point energy, which matters with so much hydrogen, and in our tests those of compounds rich in N–H bonds lay 0.06 to 0.19 eV per atom below their measured enthalpies.", "An organic compound can lie far above the hull and still keep, since its bonds change only over high barriers.", "The groups are judged by their atoms' distances, and leave out bonds to metals.", "A label such as N1 counts that element's sites, in the structure's order.", "The formation energy is relative to N₂ molecules, H₂ molecules, hcp Zn, graphite, black P (measured enthalpies usually start from red P or else from white P, which lies higher) and O₂ molecules.", "Our list of phases has no other structure of this formula, so none was compared.", "The gap in r²SCAN+rVV10 is typically 20 to 30% too narrow, by our tests."], "values": {"formation_energy_eV_per_atom": -0.691, "energy_above_hull_meV_per_atom": 129, "cohesive_energy_eV_per_atom": 4.0, "band_gap_eV": 4.58, "gap_is_direct": false, "least_direct_gap_eV": 4.92, "density_g_per_cm3": 1.96, "volume_Å3_per_atom": 7.96, "magnetic_order": "none", "covalent_groups_of_non_metals_per_formula_unit": {"C2H8N2O2P": 2, "H2O": 2}, "dimensions_of_bonding": 1, "is_polar": false, "nearest_neighbours_Å": {"H–O": 0.98, "N–H": 1.02, "H–C": 1.09, "P–O": 1.51, "N–Zn": 2.12}, "neighbours": {"N1 and N2": "2 H at 1.02 Å (103° apart), 1 C at 1.47 Å and 1 Zn at 2.12 to 2.23 Å (C–N–Zn 111 to 115°)", "H1, H2, H3 and H5": "1 C at 1.09 to 1.10 Å", "H4 and H6": "1 N at 1.02 Å, facing 1 O at 1.87 to 1.90 Å (N–H···O 157 to 169°)", "H7": "1 N at 1.02 Å, facing 1 O at 2.56 Å (N–H···O 152°)", "H8": "1 N at 1.02 Å, facing 1 O at 2.41 Å (N–H···O 114°)", "H9 and H10": "1 O at 0.98 Å, facing 1 O at 1.75 to 1.81 Å (O–H···O 167 to 170°)", "Zn": "4 N (2 at 2.12 and 2 at 2.23 Å) and 2 O at 2.16 Å [ZnN₄O₂ octahedron, angles 86 to 94°]", "C1 and C2": "2 H at 1.09 to 1.10 Å (107 to 108° apart), 1 N at 1.47 Å and 1 P at 1.82 Å (N–C–P 110 to 112°)", "P": "2 O at 1.51 and 1.52 Å (116° apart) and 2 C at 1.82 Å", "O1": "1 P at 1.51 Å and 1 Zn at 2.16 Å (P–O–Zn 114°)", "O2": "2 H at 0.98 Å (108° apart)", "O3": "1 P at 1.52 Å"}, "lowest_mixture_of_other_formulas": [{"formula": "NH4Zn(NH3)PO4", "space_group": "P2_1/c", "share_of_atoms": 0.324, "formation_energy_eV_per_atom": -1.19}, {"formula": "(NH4)4P2O7", "space_group": "C2/c", "share_of_atoms": 0.314, "formation_energy_eV_per_atom": -1.087, "structure_is_from": "the Materials Project"}, {"formula": "CH4", "space_group": "I-43m", "share_of_atoms": 0.27, "formation_energy_eV_per_atom": -0.258, "structure_is_from": "the Materials Project"}, {"formula": "C", "share_of_atoms": 0.054}, {"formula": "ZnP2N4", "space_group": "R-3", "share_of_atoms": 0.038, "formation_energy_eV_per_atom": -0.626, "structure_is_by_analogy": true}], "energy_above_that_mixture_meV_per_atom": 129}, "measured": ["Measured at an unlisted temperature: a = 5.699 Å, b = 17.239 Å, c = 6.294 Å and β = 90.35° (Kubíček et al., Dalton Transactions, 2003; COD 7013251). The relaxed volume is 4.7% smaller. In the measured cell, the relaxed fractional coordinates put every atom but H within 0.12 Å of its measured place, and every H within 0.27 Å. A measured place of H is often rough, above all where it was found with X-rays, which hardly see H and put it too near the atom that it is bonded to.", "Measured: volume 8.36 Å³/atom (293 K, diffraction)."], "structure": {"cell": {"a": 5.616, "b": 16.787, "c": 6.252, "beta": 89.72}, "sites": [["N", "4e", 0.1044, 0.1191, 0.9371], ["N", "4e", 0.2304, 0.5435, 0.2338], ["H", "4e", 0.0348, 0.7196, 0.7339], ["H", "4e", 0.0697, 0.0812, 0.4399], ["H", "4e", 0.1131, 0.6585, 0.1541], ["H", "4e", 0.1764, 0.1474, 0.0669], ["H", "4e", 0.2164, 0.6837, 0.5216], ["H", "4e", 0.2413, 0.1197, 0.8281], ["H", "4e", 0.2867, 0.4942, 0.1529], ["H", "4e", 0.3844, 0.5677, 0.2894], ["H", "4e", 0.4336, 0.1835, 0.3823], ["H", "4e", 0.4424, 0.2554, 0.2195], ["Zn", "2a", 0, 0, 0], ["C", "4e", 0.0947, 0.6656, 0.6505], ["C", "4e", 0.1157, 0.599, 0.0836], ["P", "4e", 0.2726, 0.6034, 0.8279], ["O", "4e", 0.2773, 0.5207, 0.7312], ["O", "4e", 0.416, 0.1981, 0.2314], ["O", "4e", 0.487, 0.1427, 0.6354]], "relaxed_in": "r²SCAN+rVV10", "before_relaxation": {"source": "a measured one from the Crystallography Open Database", "space_group": "P2_1/c", "cell": {"a": 5.699, "b": 17.239, "c": 6.294, "beta": 90.35}, "sites": [["N", "4e", 0.1069, 0.1161, 0.9361], ["N", "4e", 0.2295, 0.5438, 0.2332], ["H", "4e", 0.034, 0.7045, 0.729], ["H", "4e", 0.037, 0.0837, 0.441], ["H", "4e", 0.123, 0.6513, 0.142], ["H", "4e", 0.166, 0.1388, 0.043], ["H", "4e", 0.198, 0.6783, 0.53], ["H", "4e", 0.211, 0.1141, 0.851], ["H", "4e", 0.274, 0.5019, 0.163], ["H", "4e", 0.352, 0.5605, 0.282], ["H", "4e", 0.418, 0.1913, 0.356], ["H", "4e", 0.433, 0.2434, 0.23], ["Zn", "2a", 0, 0, 0], ["C", "4e", 0.0894, 0.6623, 0.6531], ["C", "4e", 0.1189, 0.5983, 0.0814], ["P", "4e", 0.2704, 0.6025, 0.8274], ["O", "4e", 0.2726, 0.5221, 0.7314], ["O", "4e", 0.3998, 0.2012, 0.2392], ["O", "4e", 0.4942, 0.1412, 0.639]]}}, "notes_on_the_results": {"notes": ["DFT reaches this structure both by itself and after a learned potential has taken the relaxation's first steps. No distortion of lower symmetry was looked for, except any that an order of spins or orbitals brings, so the crystal may be unstable against one.", "The strongest bonds, judged by their lengths, form chains and separate H₂O groups, and the shortest contact between those is H–O at 1.75 Å. Between atoms other than H it is O–O at 2.72 Å.", "The relaxed crystal is itself among the listed phases, and the Materials Project or the COD lists a sample in its space group.", "No moments survive from a start with parallel spins.", "The band gap is indirect, from the zone-boundary point k = (0, 0.5, 0.5) to Γ. The least direct gap lies at a point near k = (0.06, 0, 0.23). Here k is in the reciprocal axes of the conventional cell."]}, "run_times": {"relaxation_and_ground_state": ["The learned potential PET-MAD, first guess at the structure, which DFT may not use (74 atoms): 18 s on 4 vCPUs (Intel Xeon).", "r²SCAN+rVV10 single point, 2 runs (74 atoms, 16 k-points, spin-polarised): 17 to 19 s each on 16 vCPUs (AMD EPYC).", "r²SCAN+rVV10 relaxation, 4 runs (74 atoms): from 18 s (12 k-points, 8 steps) to 60 s (16 k-points, 14 steps) on 16 vCPUs (AMD EPYC), summing to 2.8 min.", "r²SCAN+rVV10 single point with band energies, 3 runs (74 atoms, 16 k-points): from 13 s (bands at 10 k-points) to 32 s (bands at 64 k-points) on 16 vCPUs (AMD EPYC), summing to 76 s.", "Together these used 75 vCPU-minutes."]}}